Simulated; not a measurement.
{"formula": "Mn2NiZn", "space_group": "P4mm", "property": "magnetocrystalline anisotropy and orbital moments", "method": {"name": "r²SCAN with spin–orbit coupling, in the projected form, by second variation, summed by tetrahedra", "program": "dft", "known_error": "On 20 ferromagnetic metals in our tests, given their measured structures and orders, it had the measured easy direction for 16 and the anisotropy constant within a factor of two for 10, but another order can reverse its sign. r²SCAN has no unique form for spins that can tilt. On 60 random magnets with small cells, in the DFT code but with smearing, older PAW data and coarser k-meshes, the spin–orbit part in its multicollinear form, which we trust less, differed from the projected form's by a median of 21%, and had the other sign for 6. In the projected form, second variation came within 10% of self-consistent runs for 56 of the 58 of those that had both."}, "notes": ["These values belong to the calculated collinear order, which may well not be the real one, and another order would have others.", "The anisotropy is for 0 K, and includes the dipolar energy. We haven't tested the orbital moments against measurements.", "The remaining notes are on the crystal's structure and ground state.", "r²SCAN can give a metal moments that are too large, or that the real one lacks, and can choose the wrong order.", "r²SCAN's large moments on Mn made several metals' volumes over 5% too large in our tests."], "values": {"anisotropy_constant_MJ_per_m3": -0.92, "anisotropy_energy_meV_per_magnetic_atom": -0.15, "easy_plane_at_right_angles_to": "c", "direction_is_clear_of_the_k_point_error": true, "orbital_moments_μB": {"spins along c": {"Mn1": 0.009, "Mn2": 0.014, "Ni": 0.038}, "spins along a": {"Mn1": 0.013, "Mn2": 0.011, "Ni": 0.034}}}, "structure": {"cell": {"a": 3.071, "c": 5.501}, "sites": [["Mn", "1a", 0, 0, 0], ["Mn", "1b", 0.5, 0.5, 0.2537], ["Ni", "1a", 0, 0, 0.497], ["Zn", "1b", 0.5, 0.5, 0.7268]], "relaxed_in": "r²SCAN", "starting_structure": "a calculated one from the Alexandria database"}, "ground_state": {"method": "r²SCAN", "program": "dft", "energy_above_hull_meV_per_atom": 23, "magnetic_order": "antiferromagnetic"}, "notes_on_the_results": {"notes": ["In the calculated order, spins are opposed in all of the Mn1–Mn2 pairs at 2.58 Å and in none of the Mn1–Mn1 pairs at 3.07 Å. An element's sites are numbered as they come in the structure. The real crystal's pattern can be another.", "Spin–orbit coupling is added to the collinear state by second variation. In r²SCAN the spin moments within atomic spheres are Mn1 ±3.67, Mn2 ±3.59, Ni ±0.49 μB. The magnetic atoms are taken to be those of Mn1 and Mn2.", "The spins lie in the plane at right angles to c. Along c they cost 0.149 meV per magnetic atom more, so K = −0.92 MJ/m³, to within about 0.08 from the k-points and how they are summed.", "In meV per magnetic atom, the energy along a less that along c is made of −0.070 from spin–orbit coupling in second variation with smearing, +0.003 from removing the smearing and −0.082 from the dipolar fields between the atoms (without a sample's shape). Half the change in each element's spin–orbit energy is Mn −0.020, Ni −0.062, Zn +0.012. That splits what two elements cause together equally between them, and would add up to the first part if second order were exact.", "Orbital moments are means over a site's atoms, projected on orthogonalised (Löwdin) atomic orbitals, in second variation, and positive where parallel to the atom's spin.", "The dipolar part is summed over the spin density of the run without spin–orbit coupling. It leaves out each atom's field on itself, taking an atom to be all the points that lie nearest to it. With touching spheres as the atoms, it would be −0.081 meV per magnetic atom, in place of −0.082.", "In its projected form, r²SCAN sees the spin density only along the direction that is being tested, so a tilt of the spins away from that direction has no exchange field.", "The finest k-mesh has 3,456 points. The directions' energies are summed on it by tetrahedra, which have no smearing but converge more slowly with the k-mesh. The density, the spin and orbital moments and the elements' shares have a Gaussian smearing of 0.1 eV. The PAW data and the cutoff, of 528 eV, are the defaults of the DFT code."]}, "run_times": {"this_property": ["r²SCAN single point (8 atoms, 432 k-points, spin-polarised): 29 s on 4 vCPUs (Intel Xeon).", "NumPy and SciPy, dipolar sum over the spin density: 4 s on 4 vCPUs (Intel Xeon).", "r²SCAN single point with force-theorem magnetic anisotropy, continued from the converged state (8 atoms, 432 k-points, 3,456-point k-mesh for the non-self-consistent bands, spin-polarised): 6.7 min on 4 vCPUs (Intel Xeon).", "Together these used 29 vCPU-minutes."]}}